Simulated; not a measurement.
{"series": "Capture at the levels of Cu_Ti in anatase TiO₂", "what_changes": "the charge", "about": "These values are gathered from the members' own records, and the series may have further members that aren't given here. A pair of members is compared in the methods that have both. The methods disagree on it if two put it in opposite orders, each by more than any stated margin, and it's otherwise too close to tell if one is within that margin. Signs are counted likewise. A percentage is null where the mean size is within the margin. Agreement between methods doesn't show that they're right.", "quantities": [{"quantity": "the level above the valence band, in eV", "methods_and_checks": ["DFT, in supercells of 120 to 224 sites, with the screened hybrid HSE06, r²SCAN with 1/ε∞ of exact exchange (DD-r²SCAN), the middle-range hybrid HISS and plain r²SCAN. Each has its own band edges and its own curves, along the line between the two charges' minima. A small v is a vacancy. HSE06's levels passed their lab check, missing 55 measured ones, mostly in Si, Ge and GaN, by 0.13 eV on average (10% of the gap), while HISS's and r²SCAN's failed it. HSE06's differences within a host missed by 0.14 eV, nearly their own mean size, its only three in oxides were about 0.4 eV too shallow, and no gate oxide or silicon nitride was checked."], "members": [{"member": "(+2/+1)", "note": "Its own record has further notes. The search for starts, in HSE06 or r²SCAN, met a state well under its own lowest Cu_Ti(+2), at this charge or another, in which the host had rearranged further or another defect had formed. That state wasn't taken as a start. The search for starts, in HSE06 or r²SCAN, met a state well under its own lowest Cu_Ti(+1), at this charge or another, in which the host had rearranged further or another defect had formed. That state wasn't taken as a start.", "HSE06": 0.71, "DD-r²SCAN": 0.89, "HISS": 1.22, "r²SCAN": 0.06}, {"member": "(+1/0)", "note": "Its own record has further notes. The search for starts, in HSE06 or r²SCAN, met a state well under its own lowest Cu_Ti(+1), at this charge or another, in which the host had rearranged further or another defect had formed. That state wasn't taken as a start. The search for starts, in HSE06 or r²SCAN, met a state well under its own lowest Cu_Ti(0), at this charge or another, in which the host had rearranged further or another defect had formed. That state wasn't taken as a start.", "HSE06": 0.8, "DD-r²SCAN": 0.99, "HISS": 1.35}, {"member": "(0/-1)", "note": "Its own record has further notes. The search for starts, in HSE06 or r²SCAN, met a state well under its own lowest Cu_Ti(0), at this charge or another, in which the host had rearranged further or another defect had formed. That state wasn't taken as a start.", "HSE06": 0.83, "DD-r²SCAN": 1.02, "HISS": 1.38, "r²SCAN": 0.17}, {"member": "(-1/-2)", "note": "Its own record has further notes.", "HSE06": 1.64, "DD-r²SCAN": 1.97, "HISS": 1.91, "r²SCAN": 1.44}]}, {"quantity": "the mean of the two charges' relaxation energies, in eV", "methods_and_checks": ["DFT, in supercells of 120 to 224 sites, with the screened hybrid HSE06, r²SCAN with 1/ε∞ of exact exchange (DD-r²SCAN), the middle-range hybrid HISS and plain r²SCAN. Each has its own band edges and its own curves, along the line between the two charges' minima. A small v is a vacancy. These missed their lab check: 20 in HSE06, mostly in GaN, were too large by 0.17 eV on average (53% of their mean), as an offset and not a factor, though changes within a host were good to 28%."], "members": [{"member": "(+2/+1)", "note": "Its own record has further notes. HSE06's, DD-r²SCAN's and r²SCAN's rest on an extended curve.", "HSE06": 1.04, "DD-r²SCAN": 1.08, "HISS": 1.17, "r²SCAN": 0.74}, {"member": "(+1/0)", "note": "Its own record has further notes. HSE06's, DD-r²SCAN's and r²SCAN's rest on an extended curve.", "HSE06": 1.09, "DD-r²SCAN": 1.13, "HISS": 1.28, "r²SCAN": 0.76}, {"member": "(0/-1)", "note": "Its own record has further notes. HSE06's, DD-r²SCAN's and r²SCAN's rest on an extended curve.", "HSE06": 1.08, "HISS": 1.24, "r²SCAN": 0.8}, {"member": "(-1/-2)", "note": "Its own record has further notes.", "HSE06": 1.03, "DD-r²SCAN": 1.02, "HISS": 1.23, "r²SCAN": 0.86}]}, {"quantity": "the classical barrier to capturing an electron, in eV, where the level is in the gap and the curves give one under 2.5", "methods_and_checks": ["DFT, in supercells of 120 to 224 sites, with the screened hybrid HSE06, r²SCAN with 1/ε∞ of exact exchange (DD-r²SCAN), the middle-range hybrid HISS and plain r²SCAN. Each has its own band edges and its own curves, along the line between the two charges' minima. A small v is a vacancy. These missed their lab check: half of 16 in HSE06 were 0.12 to 2.3 eV where the measured activation energy is under 0.09, so a high one doesn't show that the real capture is slow."], "members": [{"member": "(+2/+1)", "note": "Its own record has further notes. HSE06's, DD-r²SCAN's, HISS's and r²SCAN's rest on an extended curve."}, {"member": "(+1/0)", "note": "Its own record has further notes. HSE06's, DD-r²SCAN's, HISS's and r²SCAN's rest on an extended curve."}, {"member": "(0/-1)", "note": "Its own record has further notes. HSE06's, DD-r²SCAN's, HISS's and r²SCAN's rest on an extended curve."}, {"member": "(-1/-2)", "note": "Its own record has further notes. HSE06's, DD-r²SCAN's, HISS's and r²SCAN's rest on an extended curve.", "r²SCAN": 0.01}]}, {"quantity": "the classical barrier to capturing a hole, in eV, where the level is in the gap and the curves give one under 2.5", "methods_and_checks": ["DFT, in supercells of 120 to 224 sites, with the screened hybrid HSE06, r²SCAN with 1/ε∞ of exact exchange (DD-r²SCAN), the middle-range hybrid HISS and plain r²SCAN. Each has its own band edges and its own curves, along the line between the two charges' minima. A small v is a vacancy. These missed their lab check: half of 16 in HSE06 were 0.12 to 2.3 eV where the measured activation energy is under 0.09, so a high one doesn't show that the real capture is slow."], "members": [{"member": "(+2/+1)", "note": "Its own record has further notes. HSE06's, DD-r²SCAN's and r²SCAN's rest on an extended curve.", "HSE06": 0.03, "DD-r²SCAN": 0.01, "HISS": 0.0}, {"member": "(+1/0)", "note": "Its own record has further notes. HSE06's, DD-r²SCAN's and r²SCAN's rest on an extended curve.", "HSE06": 0.02, "DD-r²SCAN": 0.0, "HISS": 0.0}, {"member": "(0/-1)", "note": "Its own record has further notes. HSE06's, DD-r²SCAN's and r²SCAN's rest on an extended curve.", "HSE06": 0.02, "DD-r²SCAN": 0.0, "HISS": 0.0}, {"member": "(-1/-2)", "note": "Its own record has further notes. DD-r²SCAN's and r²SCAN's rest on an extended curve.", "HSE06": 0.08, "r²SCAN": 0.07}]}]}